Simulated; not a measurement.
{"layers_of": "EtCp", "formula": "C7H9", "series": "Only the coverage changes.", "abbreviations": {"EtCp": "ethylcyclopentadienyl, C7H9"}, "face": "Ru(0001)", "about": "Part of a network of reactions for the thermal atomic layer deposition of Ru on itself. The slab was cut from the crystal at rev-vdW-DF2's lattice (a = 2.711, c = 4.276 Å), and is 6.4 Å thick, with its lowest 50% of atoms held. In rev-vdW-DF2's tests of this slab with Cl, CO and an adatom, a finer k-mesh than the energies' moved an energy of adsorption by up to 0.01 eV (0.5%), a wider cell (where the site was the same) by 0.01 eV (0.6%), and more held layers by 0.07 eV (3.3%), where the percentages are of those energies' mean size.", "method": "Plane-wave PAW DFT in our DFT code. rev-vdW-DF2 made the structures and vibrations, from starts that learned potentials proposed, and r²SCAN+rVV10, optB88-vdW and RPBE are single points on those structures. optB88-vdW is close kin to rev-vdW-DF2, so their agreement shows little. RPBE has no dispersion, so it binds large fragments too weakly, to the slab and to each other. A star marks what is adsorbed. Energies are electronic, with no zero-point energy unless they say so. PET-MAD ran with D3 dispersion. The slab is Ru100, with its lowest 50 atoms held, in a cell of 1.59 nm² by 27.5 Å, with a dipole correction. Its k-mesh is 2×2 shifted for structures and 3×3 shifted for energies, which are extrapolated from a Gaussian smearing of 0.2 eV. Each energy had a search for lower electronic states. rev-vdW-DF2's also tested for a magnet, and the other methods have spin only where it found one. Each layer is the lowest that was found with every copy whole and touching the slab, and with no atom of the slab over about 1.8 Å from its site. It has to repeat with the cell, so an order that doesn't fit is missed. Copies may not come within bonding distance, of about 1.25 single bonds, except by metal, Si or B atoms, or as bare P. Nothing here tests a layer against breaking up, or against a compound of the film. The cell holds only a few copies, and some counts can't pack evenly in it. So where the binding jumps, and by how much, depends on the cell as well as on the ligand. ", "known_errors": ["Against 9 binding energies of H, O and small molecules on Ru, Rh and Ir, derived from measurements, the mean absolute error was 0.33 eV (29% of the mean size) in rev-vdW-DF2, 0.49 (43%) in r²SCAN+rVV10, 0.33 (29%) in optB88-vdW and 0.29 (25%) in RPBE. In rev-vdW-DF2, all of them were too strong. RPBE's error is mostly that of NH₃ and two alkanes, which it binds too weakly or not at all. In rev-vdW-DF2, 7 differences between them of over 0.2 eV (0.61 on average) were 25% off, and 100% had the right sign. So rev-vdW-DF2 missed our pass mark (0.2 eV and 25%, with differences under 50% off and 85% right in sign). Trends between faces are barely tested. No measured case had a halogen, a precursor or a large ligand, or was on Mo or a compound.", "Against the 7 densest layers seen in vacuum on Ru and Rh, the mean absolute error was 0.10 of a layer (17% of the mean size) in rev-vdW-DF2, 0.14 (23%) in r²SCAN+rVV10, 0.10 (17%) in optB88-vdW and 0.08 (14%) in RPBE. Ours end where one more molecule binds by under 30 kT, partly at assumed temperatures, and Cl's and Br's were 56% and 31% too dense in rev-vdW-DF2, though slow sticking may limit the measured ones. Against 2 measured falls of binding with coverage on Ru, the mean absolute error was 0.18 eV (41% of the mean size) in rev-vdW-DF2, 0.15 (34%) in r²SCAN+rVV10, 0.18 (40%) in optB88-vdW and 0.07 (16%) in RPBE. So rev-vdW-DF2 met our pass mark (20% in the layers, and 0.2 eV and 50% in the falls). No measured case was of a large ligand, or on Mo or a compound.", "For 42 random fragments and faces, a search twice as long from another seed differed by 0.010 eV a copy on average over 216 counts (4% of their mean change with coverage), and 0.24 at worst, where no atom of the slab had moved by over 0.8 Å. Where one had, it was 0.037 eV a copy on average over 69 counts (11% of their mean change with coverage), and 0.23 at worst.", "In 54 random cases with no spin in the narrower cells, VASP's r²SCAN+rVV10 gave the changes in a copy's mean energy with coverage within 0.011 eV of this program's on average (2.4% of their mean size), and 0.05 eV at worst."], "search": "At each count the learned potential PET-MAD began 80 to 96 relaxations, of ordered and random arrangements and of changes to the lowest. Another learned potential also ranked the lowest, with short anneals. DFT relaxed up to 5 of each count, and a lower one may exist.", "reaction": "7 CH4(g) → (EtCp)* + 9.5 H2(g)", "how_to_read": "A further copy's energy is the mean for those added since the row before. Structures have z from the clean slab's highest atom, and leave out H. Distances between copies leave out H.", "clean_face_in_rev-vdW-DF2": {"sides_Å": [[13.55, 0.0], [-6.78, 11.74]], "repeats_of_its_smallest_cell": 25, "work_function_eV": 5.29, "highest_atoms_Å": "Ru 0.00 1.57 -2.07; Ru -1.36 3.91 -2.07; Ru -2.71 6.26 -2.07; Ru -4.07 8.61 -2.07; Ru -5.42 10.96 -2.07; Ru 2.71 1.57 -2.07; Ru 1.35 3.91 -2.07; Ru 0.00 6.26 -2.07; Ru -1.36 8.61 -2.07; Ru -2.71 10.96 -2.07; Ru 5.42 1.57 -2.07; Ru 4.06 3.91 -2.07; Ru 2.71 6.26 -2.07; Ru 1.35 8.61 -2.07; Ru 0.00 10.96 -2.07; Ru 8.13 1.57 -2.07; Ru 6.78 3.91 -2.07; Ru 5.42 6.26 -2.07; Ru 4.06 8.61 -2.07; Ru 2.71 10.96 -2.07; Ru 10.84 1.57 -2.07; Ru 9.49 3.91 -2.07; Ru 8.13 6.26 -2.07; Ru 6.77 8.61 -2.07; Ru 5.42 10.96 -2.07; Ru 1.35 0.78 0.00; Ru 0.00 3.13 0.00; Ru -1.36 5.48 0.00; Ru -2.71 7.83 0.00; Ru -4.07 10.17 0.00; Ru 4.06 0.78 0.00; Ru 2.71 3.13 0.00; Ru 1.35 5.48 0.00; Ru 0.00 7.83 0.00; Ru -1.36 10.17 0.00; Ru 6.78 0.78 0.00; Ru 5.42 3.13 0.00; Ru 4.06 5.48 0.00; Ru 2.71 7.83 0.00; Ru 1.35 10.17 0.00; Ru 9.49 0.78 0.00; Ru 8.13 3.13 0.00; Ru 6.78 5.48 0.00; Ru 5.42 7.83 0.00; Ru 4.06 10.17 0.00; Ru 12.20 0.78 0.00; Ru 10.84 3.13 0.00; Ru 9.49 5.48 0.00; Ru 8.13 7.83 0.00; Ru 6.78 10.17 0.00"}, "layers": [{"copies": 1, "per_nm²": 0.6, "each_further_copy_eV": {"rev-vdW-DF2": 4.49, "r²SCAN+rVV10": 5.06, "optB88-vdW": 4.62, "RPBE": 7.27, "range": "2.78 eV, 52% of their mean size (0.57 eV without RPBE)", "signs": "agree"}, "in_rev-vdW-DF2": {"copies_by_their_bonds": {"C to 1 Ru (×5); H to 1 Ru": 1}, "bonds_to_the_slab_Å": {"C–Ru": "2.16 to 2.54", "H–Ru": "1.94"}, "mean_bader_charge_e": -0.28, "work_function_eV": 4.48, "largest_move_of_a_slab_atom_Å": 0.07, "structure_Å": "C 0.30 0.86 3.24; C -1.06 1.24 2.69; C -1.21 2.65 2.21; C -0.17 3.65 2.20; C -0.82 4.98 2.19; C -2.24 4.77 2.14; C -2.50 3.33 2.14"}}, {"copies": 2, "per_nm²": 1.3, "each_further_copy_eV": {"rev-vdW-DF2": 4.71, "r²SCAN+rVV10": 5.34, "optB88-vdW": 4.78, "RPBE": 7.37, "range": "2.66 eV, 48% of their mean size (0.63 eV without RPBE)", "signs": "agree"}, "mean_of_all_copies_eV": {"rev-vdW-DF2": 4.6, "r²SCAN+rVV10": 5.2, "optB88-vdW": 4.7, "RPBE": 7.32}, "in_rev-vdW-DF2": {"copies_by_their_bonds": {"C to 1 Ru (×5)": 2}, "bonds_to_the_slab_Å": {"C–Ru": "2.15 to 2.48"}, "to_the_nearest_other_copy_Å": "3.63", "mean_bader_charge_e": -0.38, "work_function_eV": 4.08, "largest_move_of_a_slab_atom_Å": 0.1, "structure_Å": "C 2.00 0.09 4.49; C 1.93 -0.22 2.99; C 1.69 1.02 2.16; C 2.64 2.16 2.17; C 1.92 3.39 2.18; C 0.47 3.09 2.12; C 0.37 1.63 2.07; C 6.05 3.48 3.23; C 7.02 4.61 2.92; C 8.32 4.22 2.28; C 8.93 2.92 2.25; C 10.39 3.09 2.14; C 10.65 4.51 2.05; C 9.38 5.23 2.13"}}, {"copies": 3, "per_nm²": 1.9, "each_further_copy_eV": {"rev-vdW-DF2": 4.81, "r²SCAN+rVV10": 5.46, "optB88-vdW": 4.88, "RPBE": 7.49, "range": "2.68 eV, 47% of their mean size (0.65 eV without RPBE)", "signs": "agree"}, "mean_of_all_copies_eV": {"rev-vdW-DF2": 4.67, "r²SCAN+rVV10": 5.29, "optB88-vdW": 4.76, "RPBE": 7.38}, "in_rev-vdW-DF2": {"copies_by_their_bonds": {"C to 1 Ru (×4); C to 2 Ru": 2, "C to 1 Ru (×5)": 1}, "bonds_to_the_slab_Å": {"C–Ru": "2.15 to 2.54"}, "to_the_nearest_other_copy_Å": "3.69 to 3.70", "mean_bader_charge_e": -0.44, "work_function_eV": 3.76, "largest_move_of_a_slab_atom_Å": 0.12, "structure_Å": "C 1.61 10.81 4.49; C 1.60 11.12 2.99; C 1.49 9.87 2.14; C 2.57 8.86 2.15; C 2.00 7.54 2.19; C 0.53 7.69 2.17; C 0.24 9.10 2.10; C 1.71 0.19 4.50; C 1.68 -0.15 3.00; C 1.57 1.08 2.13; C 2.63 2.11 2.15; C 2.04 3.42 2.18; C 0.56 3.26 2.14; C 0.31 1.83 2.06; C 6.06 3.43 3.28; C 7.01 4.58 2.99; C 8.30 4.23 2.29; C 8.94 2.95 2.25; C 10.40 3.14 2.13; C 10.61 4.58 2.04; C 9.34 5.26 2.14"}}, {"copies": 4, "per_nm²": 2.5, "each_further_copy_eV": {"rev-vdW-DF2": 4.93, "r²SCAN+rVV10": 5.62, "optB88-vdW": 4.96, "RPBE": 7.86, "range": "2.93 eV, 50% of their mean size (0.69 eV without RPBE)", "signs": "agree"}, "mean_of_all_copies_eV": {"rev-vdW-DF2": 4.73, "r²SCAN+rVV10": 5.37, "optB88-vdW": 4.81, "RPBE": 7.5}, "in_rev-vdW-DF2": {"copies_by_their_bonds": {"C to 1 Ru (×5)": 3, "C to 1 Ru (×4); C to 2 Ru": 1}, "bonds_to_the_slab_Å": {"C–Ru": "2.15 to 2.51"}, "to_the_nearest_other_copy_Å": "3.50 to 3.52", "mean_bader_charge_e": -0.48, "work_function_eV": 3.6, "largest_move_of_a_slab_atom_Å": 0.11, "structure_Å": "C 3.57 8.56 4.55; C 3.84 8.32 3.06; C 2.57 8.37 2.23; C 1.71 9.59 2.15; C 0.33 9.13 2.09; C 0.30 7.68 2.11; C 1.69 7.23 2.15; C 13.20 1.00 4.52; C 13.45 0.88 3.01; C 12.23 1.23 2.19; C 11.71 2.62 2.18; C 10.27 2.58 2.17; C 9.84 1.16 2.11; C 11.07 0.37 2.10; C -4.48 9.41 4.39; C -4.89 9.43 2.91; C -4.58 8.14 2.21; C -3.20 7.61 2.11; C -3.32 6.14 2.10; C -4.72 5.78 2.15; C -5.50 7.03 2.19; C 4.92 3.96 4.48; C 5.00 4.21 2.97; C 5.18 2.94 2.17; C 4.15 1.88 2.18; C 4.80 0.59 2.20; C 6.26 0.81 2.13; C 6.45 2.25 2.08"}}, {"copies": 5, "per_nm²": 3.1, "each_further_copy_eV": {"rev-vdW-DF2": 7.56, "r²SCAN+rVV10": 8.3, "optB88-vdW": 7.5, "RPBE": 10.53, "range": "3.03 eV, 36% of their mean size (0.80 eV without RPBE)", "signs": "agree"}, "mean_of_all_copies_eV": {"rev-vdW-DF2": 5.3, "r²SCAN+rVV10": 5.96, "optB88-vdW": 5.35, "RPBE": 8.11}, "in_rev-vdW-DF2": {"copies_by_their_bonds": {"C to 1 Ru (×5)": 3, "C to 2 Ru; H to 1 Ru": 1, "C to 1 Ru (×4); C to 2 Ru": 1}, "bonds_to_the_slab_Å": {"C–Ru": "2.15 to 2.54", "H–Ru": "1.87"}, "to_the_nearest_other_copy_Å": "2.99 to 3.30", "mean_bader_charge_e": -0.46, "work_function_eV": 3.59, "largest_move_of_a_slab_atom_Å": 0.13, "structure_Å": "C 7.31 2.80 5.99; C 8.35 3.27 4.96; C 8.45 2.32 3.81; C 7.59 2.27 2.70; C 7.92 1.10 1.90; C 9.03 0.45 2.59; C 9.33 1.21 3.73; C 10.64 6.68 4.50; C 10.82 6.20 3.05; C 9.53 6.29 2.25; C 8.68 7.50 2.20; C 7.31 7.08 2.12; C 7.25 5.61 2.10; C 8.66 5.17 2.16; C 3.34 4.09 4.53; C 3.81 4.06 3.07; C 3.27 5.22 2.26; C 1.81 5.50 2.14; C 1.66 6.95 2.07; C 2.97 7.58 2.14; C 3.95 6.49 2.21; C 12.63 -0.41 4.49; C 12.29 -0.56 3.00; C 12.69 0.65 2.19; C 14.13 0.93 2.10; C 14.30 2.38 2.08; C 13.00 3.00 2.12; C 12.00 1.92 2.12; C -0.33 10.51 4.49; C -0.32 9.94 3.06; C -1.43 10.50 2.19; C -1.88 11.91 2.25; C -3.29 11.96 2.22; C -3.82 10.59 2.11; C -2.65 9.73 2.05"}}, {"copies": 7, "per_nm²": 4.4, "each_further_copy_eV": {"rev-vdW-DF2": 7.99, "r²SCAN+rVV10": 8.72, "optB88-vdW": 7.79, "RPBE": 10.74, "range": "2.95 eV, 33% of their mean size (0.93 eV without RPBE)", "signs": "agree"}, "mean_of_all_copies_eV": {"rev-vdW-DF2": 6.07, "r²SCAN+rVV10": 6.75, "optB88-vdW": 6.05, "RPBE": 8.86}, "in_rev-vdW-DF2": {"copies_by_their_bonds": {"C to 1 Ru (×2); C to 3 Ru; H to 1 Ru": 4, "C to 1 Ru": 1, "C to 1 Ru; H to 1 Ru": 1, "C to 1 Ru (×5)": 1}, "bonds_to_the_slab_Å": {"C–Ru": "2.14 to 2.48", "H–Ru": "1.86 to 1.98"}, "to_the_nearest_other_copy_Å": "2.99 to 3.20", "mean_bader_charge_e": -0.4, "work_function_eV": 3.75, "largest_move_of_a_slab_atom_Å": 0.11, "structure_Å": "C 4.78 5.45 5.75; C 5.56 5.09 4.47; C 5.19 6.00 3.33; C 4.09 5.81 2.41; C 3.85 7.08 1.77; C 4.89 8.00 2.20; C 5.67 7.29 3.18; C 3.90 10.29 5.52; C 4.96 10.82 4.55; C 4.40 11.55 3.36; C 3.05 11.71 3.14; C 2.82 12.73 2.16; C 4.12 13.31 1.83; C 5.10 12.45 2.47; C -0.61 3.00 5.43; C 0.37 4.03 4.85; C 1.07 3.53 3.61; C 2.44 3.30 3.49; C 2.70 2.52 2.33; C 1.40 2.15 1.76; C 0.41 2.93 2.51; C -3.20 8.06 6.29; C -4.24 7.71 5.22; C -3.74 6.81 4.13; C -2.40 6.30 3.98; C -2.35 5.44 2.89; C -3.67 5.40 2.29; C -4.50 6.26 3.11; C -4.07 11.91 5.51; C -3.39 11.31 4.28; C -4.34 10.75 3.26; C -4.05 9.70 2.31; C -5.32 9.21 1.79; C -6.35 10.11 2.29; C -5.69 11.01 3.21; C 8.75 2.58 6.02; C 8.83 3.21 4.63; C 7.74 2.79 3.69; C 7.33 3.48 2.52; C 6.23 2.74 1.92; C 6.06 1.56 2.73; C 6.96 1.62 3.80; C 1.49 7.24 4.33; C 0.85 6.84 2.99; C 0.48 8.06 2.16; C 1.31 9.29 2.14; C 0.43 10.42 2.11; C -0.95 9.95 2.07; C -0.89 8.50 2.06"}}], "denser_layers": "With 8 copies PET-MAD's relaxations left no such layer: two copies came within bonding distance (32 starts). DFT didn't try that count. So the last row is where the search ended, and a real layer may saturate before or after it.", "whether_the_methods_agree_on_further_copies": {"margin_eV": 0.05, "on_each_member's_sign": {"agree": 6, "disagree": 0}, "on_each_pair's_order": {"agree": 15, "disagree": 0}}, "run_times": ["a search for a fragment's layers with the learned potential PET-MAD (244 atoms): 4,527 s on 16 vCPUs (AMD EPYC).", "anneals by molecular dynamics, and relaxations with a learned potential, and not DFT, 6 runs (116 to 212 atoms): 98 to 138 s each on one shared H100.", "relaxations with a learned potential, and not DFT, 6 runs (116 to 212 atoms): 2 to 7 s each on one shared H100.", "rev-vdW-DF2 relaxation of a slab in our DFT code, 27 runs (100 to 212 atoms): 82 to 901 s each on 16 vCPUs (AMD EPYC).", "rev-vdW-DF2 single point on a slab in our DFT code, with a search for lower electronic states, 6 runs (100 to 164 atoms): 43 to 1,062 s each on 16 vCPUs (AMD EPYC).", "r²SCAN+rVV10 single point on a slab in our DFT code, with a search for lower electronic states, 6 runs (100 to 180 atoms): 330 to 527 s each on 16 vCPUs (AMD EPYC).", "optB88-vdW single point on a slab in our DFT code, with a search for lower electronic states, 6 runs (100 to 180 atoms): 94 to 148 s each on 16 vCPUs (AMD EPYC).", "RPBE single point on a slab in our DFT code, with a search for lower electronic states, 6 runs (100 to 180 atoms): 73 to 121 s each on 16 vCPUs (AMD EPYC).", "a run of our DFT code that needed more memory (180 atoms): 335 s on 16 vCPUs (AMD EPYC).", "rev-vdW-DF2 single point on a slab in our DFT code, with a search for lower electronic states, 2 runs (180 to 212 atoms): 467 to 664 s each on 32 vCPUs (AMD EPYC, Intel Xeon).", "r²SCAN+rVV10 single point on a slab in our DFT code, with a search for lower electronic states (212 atoms): 243 s on 32 vCPUs (AMD EPYC).", "optB88-vdW single point on a slab in our DFT code, with a search for lower electronic states (212 atoms): 81 s on 32 vCPUs (AMD EPYC).", "RPBE single point on a slab in our DFT code, with a search for lower electronic states (212 atoms): 114 s on 32 vCPUs (Intel Xeon)."]}